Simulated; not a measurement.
{"formula": "SbOSe", "space_group": "C2", "property": "effective masses", "method": {"name": "r²SCAN+rVV10 without spin–orbit coupling or phonons, as the bare bands' conductivity masses, averaged over each edge's carriers at 300 K", "program": "The DFT code and BoltzTraP2 26.3.1", "known_error": "In our tests against HSE06 with spin–orbit coupling, r²SCAN's mean masses were 8% off for the electrons of 12 semiconductors and 13% off for the holes of nine, which were mostly too light."}, "notes": ["The layers lie in the ab plane.", "A carrier's mass is the harmonic mean over directions.", "The distance to the next band is the least at one k-point, among the states within 0.1 eV of the edge.", "Spin–orbit coupling on its heavy atoms can change the masses markedly.", "Coordinates of k are in the reciprocal axes of the conventional cell."], "caution": "The crystal's structure or ground state is in some doubt; see the notes after the results.", "structure": {"cell": {"a": 14.984, "b": 3.969, "c": 4.316, "beta": 98.02}, "sites": [["Sb", "4c", 0.1641, 0, 0.3285], ["O", "4c", 0.2494, 0.8895, 0.7155], ["Se", "4c", 0.07, 0.417, 0.6622]], "relaxed_in": "r²SCAN+rVV10", "starting_structure": "a calculated one from the Alexandria database"}, "values": {"electron_mass_mₑ": 0.52, "electron_masses_by_direction_mₑ": {"along b": 0.36, "at 32° from c": 0.56, "at 24° from [101]": 0.8}, "electron_mass_within_layers_mₑ": 0.47, "electron_density_of_states_mass_mₑ": 0.83, "effective_density_of_conduction_states_at_300_K_per_cm3": 1.9e+19, "conduction_bottom_at": "near k = (0.47, 0, 0.01)", "distance_to_the_next_conduction_band_eV": 0.62, "hole_mass_mₑ": 0.7, "hole_masses_by_direction_mₑ": {"at 16° from c": 0.43, "along b": 0.82, "at 16° from the normal to the bc plane": 1.4}, "hole_mass_within_layers_mₑ": 0.91, "hole_density_of_states_mass_mₑ": 0.76, "effective_density_of_valence_states_at_300_K_per_cm3": 1.7e+19, "valence_top_at": "zone-boundary point k = (1, 0, −0.5)", "distance_to_the_next_valence_band_eV": 0.73}, "ground_state": {"method": "r²SCAN+rVV10", "program": "dft", "energy_above_hull_meV_per_atom": 116, "magnetic_order": "none"}, "notes_on_the_results": {"notes": ["The remaining notes are on the crystal's structure and ground state.", "At its size, the gap in r²SCAN+rVV10 is typically 20 to 40% too narrow, by our tests, and can be under half the real one."]}, "run_times": {"this_property": ["r²SCAN+rVV10 single point with band energies, 2 runs (6 atoms, 100 k-points): 7 s (bands at 1 k-point) and 19 s (bands at 128 k-points) on 4 vCPUs.", "r²SCAN+rVV10 single point with band energies, 4 runs (6 atoms, 100 k-points): from 8 s to 12 s (both of those: bands at 320 k-points) on 16 vCPUs (AMD EPYC), summing to 38 s.", "BoltzTraP2, band interpolation and Boltzmann transport (6 atoms, 2 bands, 623 irreducible k-points): 9 s on 4 vCPUs (AMD EPYC).", "Together these used 12 vCPU-minutes."]}}